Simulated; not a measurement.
{"formula": "Na6MnBr6Cl2", "space_group": "Fm-3m", "property": "band gap", "method": {"name": "HSE06, without phonons or spin–orbit coupling", "program": "dft"}, "notes": ["Whether the gap is direct is judged in the zone of the magnetic cell, which is twice as large as the crystal's primitive cell and folds its bands.", "Excitations within a partly filled d shell can absorb light far below this gap.", "The remaining notes are on the crystal's structure and ground state.", "r²SCAN+U+rVV10 can choose the wrong magnetic order, or give one to a crystal that really has none."], "values": {"band_gap_eV": 4.91, "gap_type": "direct", "least_direct_gap_eV": 4.91, "sizes_of_the_largest_moments_within_atomic_spheres_μB": {"Mn": 4.58}}, "structure": {"cell": {"a": 11.532}, "sites": [["Na", "24d", 0, 0.25, 0.25], ["Mn", "4a", 0, 0, 0], ["Br", "24e", 0.2358, 0, 0], ["Cl", "8c", 0.25, 0.25, 0.25]], "relaxed_in": "r²SCAN+U+rVV10 (U = 1.7 eV on Mn)", "starting_structure": "a calculated one, made by putting other elements into a structure from the Materials Project or the Crystallography Open Database and relaxing it with the learned potential PET-OMat"}, "ground_state": {"method": "r²SCAN+U+rVV10", "program": "dft", "energy_above_hull_meV_per_atom": 9, "band_gap_eV": 4.32, "magnetic_order": "antiferromagnetic"}, "notes_on_the_results": {"notes": ["The remaining notes are on the crystal's structure and ground state.", "The spins lie 8.2 Å or more apart and hardly couple, so they would be paramagnetic at all but the lowest temperatures."], "on_the_method": {"known_error": "We have no test on such salts of divalent manganese, and in our tests on ten ionic halides without moments, to which it gave 4 to 6 eV, HSE06 was 1.1 to 2.6 eV narrower than the measured band gap."}}, "run_times": {"this_property": ["HSE06 single point with band energies (30 atoms, 8 k-points, bands at 3 k-points, spin-polarised): 47 s on 16 vCPUs (AMD EPYC)."]}}